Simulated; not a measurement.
{"formula": "Mn2Al3", "space_group": "P4_132", "property": "core-level shift in X-ray photoemission", "of": {"line": "Al 2p", "reference": "aluminium, in space group 225"}, "method": {"name": "r²SCAN without spin–orbit coupling, with a core electron lifted to the Fermi level on one atom in a supercell of 80 atoms, and the valence electrons relaxed (ΔSCF). Our own script subtracts the reference crystal's result", "program": "VASP 6.6.1", "known_error": "Our only tests on magnets were ten lines of Fe, Co, Ni, NiO, Co₃Sn₂S₂, CuBi₂O₄ and VN (to which r²SCAN gives moments), of which divalent Cu's lay 1.5 eV below the measured one, and the others from 0.7 below to 0.4 above, while in ionic oxides without moments most lines were about 1 eV too high."}, "notes": ["The spins were started in the crystal's antiferromagnetic order. The reference, aluminium, is calculated with no moments allowed, so any shift includes what the moments themselves do.", "A positive shift is a higher binding energy than the reference's. The initial-state part is from the level's depth in the ground state, and the screening part is positive where the hole is screened less well than in the reference. Satellites, vibrations and surfaces are left out.", "The level's depth is from the crystal's own cell, and the screening part from two runs of the supercell with the same settings, with the hole and without. There the hole's atom is a species of its own, and the others may have softer PAW files.", "The reference was calculated at its measured structure.", "The remaining notes are on the crystal's structure and ground state.", "r²SCAN can give a metal moments that are too large, or that the real one lacks, and can choose the wrong order."], "caution": "The crystal's structure or ground state is in some doubt; see the notes after the results.", "structure": {"cell": {"a": 6.538}, "sites": [["Mn", "8c", 0.0638, 0.0638, 0.0638], ["Al", "12d", 0.125, 0.2011, 0.4511]], "relaxed_in": "r²SCAN", "starting_structure": "a calculated one from the Materials Project"}, "values": {"binding_energy_from_the_fermi_level_eV": 72.58, "binding_energy_shift_eV": -0.12, "initial_state_part_eV": -0.33, "screening_part_eV": 0.21, "counted_from": "the Fermi level", "reference_counted_from": "the Fermi level"}, "ground_state": {"method": "r²SCAN", "program": "our DFT code", "energy_above_hull_meV_per_atom": 92, "magnetic_order": "antiferromagnetic"}, "notes_on_the_results": {"notes": ["The remaining notes are on the crystal's structure and ground state.", "In its magnetic order, a distortion strains the crystal by up to 0.9% and shifts atoms by up to 0.04 Å, which is averaged out in the structure that is given."]}, "run_times": {"this_property": ["VASP, r²SCAN ground state with its core levels, 2 runs: 12 s (1 atom, 23×23×23 k-mesh) and 69 min (40 atoms, 160 k-points, spin-polarised) on 16 vCPUs (AMD EPYC).", "VASP, r²SCAN ΔSCF core-level binding energy from a ground state and a core-hole run, 2 runs: 77 s (27 atoms, 4×4×4 k-mesh) and 35 min (80 atoms, 3×3×3 k-mesh, spin-polarised) on 16 vCPUs.", "Together these used 28 vCPU-hours.", "Its runs, timed or not, include those on its reference."]}}